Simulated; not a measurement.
{"formula": "BaSr2Ga2Ge2", "space_group": "Immm", "property": "plasma frequency and Fermi velocity", "method": {"name": "r²SCAN", "program": "The DFT code and BoltzTraP2 26.3.1", "known_error": "In our tests on 28 metals, its plasma frequencies missed the measured ones by 13% in the median and were mostly too high, most of all in the magnets Fe and FeSn, at 1.7 and 2.6 times the measured."}, "notes": ["BoltzTraP2 interpolated the bands from 477 irreducible k-points. The sums over the Fermi surface are at 300 K, without spin–orbit coupling. The plasma frequency is Drude's, unscreened. All electrons are taken to have one mean free path λ, which isn't calculated. Correlations that make electrons heavier are left out."], "structure": {"cell": {"a": 4.263, "b": 4.955, "c": 19.05}, "sites": [["Ba", "2a", 0, 0, 0], ["Sr", "4j", 0.5, 0, 0.1833], ["Ga", "4i", 0, 0, 0.4344], ["Ge", "4j", 0.5, 0, 0.3589]], "relaxed_in": "r²SCAN", "starting_structure": "a calculated one, made by putting other elements into a structure from the Materials Project or the Crystallography Open Database and relaxing it with the learned potential PET-OMat"}, "values": {"plasma_frequency_eV": 2.34, "rms_fermi_velocity_1e5_m_per_s": 4.71, "resistivity_times_mean_free_path_1e-16_ohm_m2": 43.4, "lowest_plasma_frequency_eV": 0.88, "highest_plasma_frequency_eV": 3.1, "resistivity_times_mean_free_path_along_best_axis_1e-16_ohm_m2": 24.4, "resistivity_times_mean_free_path_along_worst_axis_1e-16_ohm_m2": 313}, "ground_state": {"method": "r²SCAN", "program": "dft", "energy_above_hull_meV_per_atom": 3, "magnetic_order": "none"}, "notes_on_the_results": {"notes": ["The plasma frequency is 3.10 eV along a, 2.47 along b and 0.88 along c, with a root mean square of 2.34. On their own k-mesh, these sums have 0.27 states per eV and atom at the Fermi level.", "The resistivity times λ is 24.4 × 10⁻¹⁶ Ω m² along a, 39.9 along b and 313 along c, with a harmonic mean of 43.4."]}, "run_times": {"this_property": ["r²SCAN single point with band energies (7 atoms, 243 k-points, bands at 73 k-points): 17 s on 4 vCPUs (AMD EPYC).", "r²SCAN single point with band energies, 4 runs (7 atoms, 243 k-points): from 10 s (bands at 186 k-points) to 15 s (bands at 477 k-points) on 16 vCPUs (AMD EPYC), summing to 47 s.", "BoltzTraP2, band interpolation and Boltzmann transport, 3 runs (7 atoms, 3 bands): from 2 s (73 irreducible k-points) to 3 s (477 irreducible k-points) on 4 vCPUs (AMD EPYC), summing to 8 s.", "Together these used 14 vCPU-minutes."]}}